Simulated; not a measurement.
{"formula": "Li2CdSnS4", "space_group": "Pmn2_1", "property": "point defect", "of": {"defect": "Li vacancy"}, "method": {"name": "r²SCAN supercell at one k-point, searched from several starting structures in PBEsol, corrected for its size, and set against HSE06's band edges", "program": "VASP 6.6.1, with our DFT code for the band edges and the permittivity, and pydefect 0.10.1 for the correction", "known_error": "This sort of defect wasn't checked systematically, but donors' levels deeper than 0.1 eV were 0.4 eV from measured ones on average, and anion vacancies' 0.6 eV, and localised holes were up to 0.8 eV too deep; formation energies were 0.5 eV off for Schottky and Frenkel pairs, nearly all in halides, and a like calculation of neutral oxygen vacancies was 0.8 eV off."}, "notes": ["Charges from +3 to −1 were calculated, in a supercell of 48 atoms whose images lie 9.6 Å apart. There, at one mean-value k-point, away from Γ, VASP relaxed 15 defect structures with PBEsol, and then, with r²SCAN, the best at each charge that the defect held. A relaxation stops, often at its first step in the second functional, once it is predicted to gain under 4 meV more in the first or 8 meV in the second, and that gain is counted. One that runs out of steps may have up to 50 meV left. The size correction (after Kumagai and Oba) uses a static permittivity of 6.5 to 8.2 by axis.", "The remaining notes are on the crystal's structure and ground state.", "The gap in r²SCAN is typically 20 to 30% too narrow, by our tests."], "caution": "Some of these results are doubtful; see the notes after them.", "structure": {"cell": {"a": 8, "b": 6.988, "c": 6.536}, "sites": [["Li", "4b", 0.2482, 0.1684, 0], ["Cd", "2a", 0, 0.3419, 0.5], ["Sn", "2a", 0, 0.6698, 0.9977], ["S", "2a", 0, 0.3424, 0.1089], ["S", "2a", 0, 0.6847, 0.63], ["S", "4b", 0.2408, 0.8375, 0.1257]], "relaxed_in": "r²SCAN", "starting_structure": "a measured one from the Crystallography Open Database"}, "values": {"host_band_gap_eV": 3.07, "stable_charges": [3, 0, -1], "further_charges_may_be_stable": true, "transition_levels": [{"charges": "+3/0", "above_valence_band_eV": null, "below_conduction_band_eV": null}, {"charges": "0/-1", "above_valence_band_eV": 1.03, "below_conduction_band_eV": 2.04, "kind": "hole localised at the defect"}], "formation_energy_with_fermi_level_at_valence_band_top_eV": {"+3": 0.64, "+2": 0.99, "+1": 1.26, "0": 1.45, "-1": 2.47}, "formation_energy_with_fermi_level_in_mid_gap_eV": 0.94, "growth_for_these_energies": {"favours_the_defect": "most", "chemical_potentials_from_elements_at_0_K_eV": {"Li": -2.51}, "in_equilibrium_with": ["elemental S", "solid CdS from the Materials Project", "solid SnS₂ from the Materials Project"]}, "opposite_growth": {"chemical_potentials_from_elements_at_0_K_eV": {"Li": -1.77}, "in_equilibrium_with": ["elemental Sn", "solid CdS from the Materials Project", "solid Li₂S from the Materials Project"], "adds_to_formation_energy_eV": 0.74}, "unpaired_electrons": {"+3": 0, "0": 1, "-1": 0}, "capture_of_a_carrier": {"charge_before": 0, "captures": "electron", "zero_phonon_line_eV": 2.04, "relaxation_energy_eV": 0.61, "mean_phonon_energy_meV": 28, "huang_rhys_factor": 21.5, "classical_barrier_to_nonradiative_capture_eV": 0.85, "emission_peak_if_radiative_eV": 1.43, "emission_width_at_300_K_eV": 0.44}}, "ground_state": {"method": "r²SCAN", "program": "our DFT code", "energy_above_hull_meV_per_atom": 0, "magnetic_order": "none"}, "notes_on_the_results": {"notes": ["Aligned by the mean electrostatic potential, HSE06's valence-band top lies 0.41 eV below r²SCAN's, and its conduction-band bottom 0.18 eV above r²SCAN's, whose gap is 2.48 eV with the supercell's settings. These values leave out spin–orbit coupling, which narrows the ground state's gap by 0.02 eV. Unless it is said below, a deep level stays put while those edges move, so its depth changes by that edge's shift.", "The level (+3/0) isn't settled, since if the localised hole comes out too deep, it comes out too near the valence band. The crossing (+3/−1) doesn't depend on that, and lies 0.46 eV above the valence-band top. At the level (0/−1) the hole is localised on a single S (one with 1 Cd, 1 Li and 1 Sn neighbours). Its energy is taken from the orbital that it empties, in the distorted cell with that orbital filled, since r²SCAN would spread it out, and moves with the valence-band top from r²SCAN to HSE06.", "At a charge of −1, its 4 nearest S (at first 2.42 to 2.45 Å away) move about 0.1 Å inwards. At a charge of +3, one S atom nearby moves 2.2 Å, and then has 1 S at 2.01 Å, and 3 atoms have between them formed 2 S–S bonds of 2.01 to 2.16 Å. At a charge of 0 the defect has the localised hole. 73% of its orbital is on one S, with 8% on another S nearby. The first S's bond to Sn, of 2.37 Å, lengthens by 0.11 Å, its bond to Li, of 2.43 Å, lengthens by 0.13 Å, and its bond to Cd, of 2.53 Å, lengthens by 0.12 Å. The S moves 0.31 Å relative to those neighbours.", "At a charge of +1 it or the atoms near it can rearrange, but the best such structure that was found misses being stable by 0.08 eV where it comes nearest: one S atom nearby moves 1.4 Å towards the site, and then has 1 S at 2.08 Å.", "At a charge of 0 the defect can capture an electron from the conduction-band bottom, which frees 2.04 eV. The atoms then move, by 4.4 amu^½ Å in mass-weighted distance, and give 0.61 eV to phonons, so the emission peaks at 1.43 eV. Of that relaxation, 0.16 eV is the correction for the cell's size, mostly for the ions' polarisation beyond it. The motion and its forces are only those within the cell. By the forces that set off that motion, the phonons' mean energy is 28 meV, and so the Huang–Rhys factor is 21. That makes the band 0.31 eV wide at half its height in the cold, and 0.44 eV at 300 K. The two states' parabolas cross 0.85 eV up, which is the classical barrier to capture without light. Any error in HSE06's gap passes into these energies. Stiff modes rule the phonons' mean energy, so the Huang–Rhys factor is a lower bound. In our tests in GaN, this method's emission peaks were 0.15 to 0.9 eV too low.", "With the Fermi level at the valence-band top, Sn on Li's site and a distant vacancy of Sn together cost 2.8 eV less, so there this vacancy may turn into such a pair.", "These numbers aren't settled, and are only for information. Counted from the valence-band top, the runs put the level (+3/0) at 0.27 eV.", "With the Fermi level less than 0.59 eV below the conduction-band bottom its energy is below zero, so it would form until it had pushed the Fermi level back.", "Only the nearest neighbours are listed, so longer bonds may be left out. HSE06 often makes so wide a gap too narrow, by a few tenths of an eV or, in the widest, by over 2 eV, so levels may lie further from one edge or both than is given, and one just inside the true gap may be missed. The edges' error also passes into the formation energies of charged states, and of those with a shallow or localised carrier."]}, "run_times": {"this_property": ["Our DFT code, r²SCAN single point (16 atoms, 36 k-points): 12 s on 4 vCPUs (Intel Xeon 6975P-C).", "Our DFT code, HSE06 single point (16 atoms, 36 k-points): 82 s on 16 vCPUs (AMD EPYC).", "Our DFT code, r²SCAN single point with band energies (16 atoms, 54 k-points, bands at 4 k-points): 20 s on 4 vCPUs (AMD EPYC).", "Our DFT code, r²SCAN DFPT Γ-point phonons, permittivity and Born charges with their ground state (16 atoms, 48 k-points, further k-points of its own for the field's response): 93 s on 16 vCPUs (Intel Xeon).", "pydefect, finite-size charge corrections, 25 runs: 2 to 4 s each on 4 vCPUs, summing to 60 s.", "Its runs, timed or not, include those on the perfect crystal, and any on an element, but not those behind its hull of competing phases."]}}